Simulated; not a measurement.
{"formula": "YSi3N5", "space_group": "P2_12_12_1", "property": "point defect", "of": {"defect": "interstitial Y"}, "method": {"name": "r²SCAN supercell at one k-point, searched from several starting structures in PBEsol, corrected for its size, and set against HSE06's band edges", "program": "VASP 6.6.1, with our DFT code for the band edges and the permittivity, and pydefect 0.10.1 for the correction"}, "notes": ["Charges from +3 to −3 were calculated, in a supercell of 72 atoms whose images lie 9.1 Å apart. There, at one mean-value k-point, away from Γ, VASP relaxed 19 defect structures with PBEsol, and then, with r²SCAN, the best at each charge that the defect held. A relaxation stops, often at its first step in the second functional, once it is predicted to gain under 4 meV more in the first or 8 meV in the second, and that gain is counted. One that runs out of steps may have up to 50 meV left. The size correction (after Kumagai and Oba) uses a static permittivity of 12.4 to 17.3 by axis.", "Each charge's spin was chosen at a k-point that splits degenerate levels, and in PBEsol unless another came close there, so a higher one may be the true one. Only its likeliest places were calculated, so a lower one may have been missed. Only the nearest neighbours are listed, so longer bonds may be left out.", "The remaining notes are on the crystal's structure and ground state.", "The gap in r²SCAN is typically 20 to 30% too narrow, by our tests."], "caution": "Some of these results are doubtful; see the notes after them.", "values": {"stable_charges": null, "transition_levels": null, "formation_energy_with_fermi_level_at_valence_band_top_eV": null, "formation_energy_with_fermi_level_in_mid_gap_eV": null}, "structure": {"cell": {"a": 4.715, "b": 7.74, "c": 11.158}, "sites": [["Y", "4a", 0.0034, 0.0536, 0.3201], ["Si", "4a", 0.0039, 0.7914, 0.5824], ["Si", "4a", 0.0318, 0.6626, 0.8354], ["Si", "4a", 0.0412, 0.9634, 0.0399], ["N", "4a", 0.0782, 0.8431, 0.9163], ["N", "4a", 0.1812, 0.8819, 0.1693], ["N", "4a", 0.183, 0.7045, 0.6994], ["N", "4a", 0.2048, 0.4782, 0.9002], ["N", "4a", 0.2275, 0.1452, 0.9839]], "relaxed_in": "r²SCAN", "starting_structure": "a guess, made by putting other elements into another crystal's structure, and relaxing or resizing it with learned potentials"}, "ground_state": {"method": "r²SCAN", "program": "our DFT code", "energy_above_hull_meV_per_atom": 31, "magnetic_order": "none"}, "notes_on_the_results": {"notes": ["The band edges are HSE06's, by our DFT code, 5.1 eV apart. Aligned by the mean electrostatic potential, HSE06's valence-band top lies 0.61 eV below r²SCAN's, and its conduction-band bottom 0.21 eV above r²SCAN's, whose gap is 4.33 eV with the supercell's settings. Unless it is said below, a deep level stays put while those edges move, so its depth changes by that edge's shift.", "The defect's levels aren't settled, since at a charge of −3 the whole cell rearranged. Started from the same rearrangement, the perfect supercell gains nothing that matters in PBEsol, so the rearrangement is the defect's own, and reaches too far for this cell.", "The study goes on without counting those runs of the defect, so none of the numbers below is settled. As the Fermi level rises through the gap, the defect's charge goes from +3 to +2, then +1, then 0, then −3. (+3/+2) lies 2.73 eV above the valence-band top and 2.42 eV below the conduction-band bottom. (+2/+1) lies 2.77 eV above the valence-band top and 2.37 eV below the conduction-band bottom. (+1/0) lies 3.50 eV above the valence-band top and 1.64 eV below the conduction-band bottom. (0/−3) lies 5.05 eV above the valence-band top and 0.10 eV below the conduction-band bottom. It takes more than one electron at once (negative U), and there the charge −1 lies 0.81 eV higher and −2 lies 0.33 eV higher.", "At a charge of +3, it has 5 N at 2.18 to 2.52 Å, and one Y atom has moved 1.2 Å away from it. At a charge of +2, with one unpaired electron and 85% of the atoms' spin on two Y, it has 5 N at 2.20 to 2.63 Å, and one Y atom has moved 1.1 Å away from it. At a charge of +1, it has 4 N at 2.08 to 2.38 Å, and one Si atom has moved 1.1 Å away from it. At a charge of 0, with one unpaired electron and 87% of the atoms' spin on two Y, it has 4 N at 2.12 to 2.41 Å, and one Si atom has moved 1.1 Å away from it. At a charge of −3, it has 6 N at 2.30 to 2.63 Å and 2 Si at 2.58 to 2.77 Å, and one N atom has moved 1.1 Å away from it.", "Formation energy, not settled: 5.27 eV with the Fermi level in mid-gap (−2.45 eV at the valence-band top and 6.25 eV at the conduction-band bottom), under the conditions of growth that favour the defect most, with a chemical potential, counted from the element at 0 K, of −1.99 eV for Y, in equilibrium with elemental Si, solid Si₃N₄ from the Materials Project and solid Y₃Si₆N₁₁ from the Materials Project. Under the conditions that favour it least, it costs 1.21 eV more. Where the energy is below zero, the defect would form until it had moved the Fermi level. These energies put the crystal 31 meV per atom above its competing phases of other formulas, so it is taken as level with them, which narrows the chemical potentials' range or fixes them.", "At a charge of +2 the defect can capture a hole from the valence-band top, which frees 2.73 eV. Its luminescence isn't settled, since its levels aren't, so these numbers are only for information. The atoms then move, by 1.9 amu^½ Å in mass-weighted distance, and give 0.57 eV to phonons, so the emission peaks at 2.15 eV. Of that relaxation, 0.25 eV is the correction for the cell's size, mostly for the ions' polarisation beyond it. The motion and its forces are only those within the cell. By the forces that set off that motion, the phonons' mean energy is 68 meV, and so the Huang–Rhys factor is 8.5. That makes the band 0.47 eV wide at half its height in the cold, and 0.50 eV at 300 K. The two states' parabolas cross 2.0 eV up, which is the classical barrier to capture without light. Any error in HSE06's gap passes into these energies.", "At a charge of −3 at least one starting structure didn't settle, or rearranged the whole cell, and is left out. The spin isn't settled, since with two unpaired electrons the charge of −3 lies only about 0.06 eV higher than with none. That near the conduction-band bottom, and at so high a charge, (0/−3) may not lie in the gap at all, given the error of the correction for the cell's size.", "These further numbers aren't settled. Another state at a charge of −3 isn't counted, since the whole cell rearranged. If it is counted, then by r²SCAN's own states, at +3, +2, +1, 0, −1, −2 and −3, (0/−3) lies 0.49 eV below the conduction-band bottom."], "on_the_method": {"known_error": "This sort of defect wasn't checked systematically, but donors' levels deeper than 0.1 eV were 0.4 eV from measured ones on average, and anion vacancies' 0.6 eV; formation energies were 0.5 eV off for Schottky and Frenkel pairs, nearly all in halides, and a like calculation of neutral oxygen vacancies was 0.8 eV off."}}, "run_times": {"this_property": ["Our DFT code, r²SCAN single point (36 atoms, 30 k-points): 22 s on 4 vCPUs (AMD EPYC).", "Our DFT code, HSE06 single point with band energies (36 atoms, 18 k-points, bands at 6 k-points): 3.4 min on 16 vCPUs (AMD EPYC).", "Our DFT code, r²SCAN single point with band energies (36 atoms, 72 k-points, bands at 4 k-points): 16 s on 16 vCPUs (AMD EPYC).", "Our DFT code, r²SCAN DFPT Γ-point phonons, permittivity and Born charges with their ground state (36 atoms, 30 k-points, further k-points of its own for the field's response): 2.4 min on 16 vCPUs (AMD EPYC).", "pydefect, finite-size charge corrections, 26 runs: 2 to 4 s each on 4 vCPUs, summing to 68 s.", "Its runs, timed or not, include those on the perfect crystal, and any on an element, but not those behind its hull of competing phases."]}}